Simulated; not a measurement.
{"formula": "Li2CaTa2O7", "space_group": "I4/mmm", "property": "relaxed structure and formation energy", "method": {"name": "r²SCAN", "program": "dft", "known_error": "On oxides and halides in our tests, it missed measured formation enthalpies by 0.07 eV per atom and volumes by 1% on average. Its competing phases and elements may have used any of our builds. Put on one zero, their energies agreed within 0.13 meV per atom in nine of ten, but about one magnetic run in fifty ended in another state."}, "notes": ["A learned potential took the relaxation's first steps, and DFT finished it. No distortion of lower symmetry was looked for, except any that an order of spins or orbitals brings, so the crystal may be unstable against one.", "The values with spin–orbit coupling rest on a further run, with no atom moved. All the others leave it out.", "The hull is built from a list of measured and predicted phases of these elements, in the same method. Most of those were relaxed by a learned potential and then loosely by DFT, which in a few left the potential's cell as it was.", "In our tests the cohesive energies of 22 transition metals missed by 0.4 eV per atom on average, and a compound carries its elements' errors in proportion.", "A label such as O1 counts that element's sites, in the structure's order.", "The formation energy is relative to bcc Li, fcc Ca, bcc Ta and O₂ molecules.", "A real form can lie above another if it is made at high pressure or temperature. DFT can also misrank two forms, as r²SCAN puts rutile above anatase, and hcp Co above bcc.", "The gap in r²SCAN is typically 20 to 30% too narrow, by our tests."], "structure": {"cell": {"a": 3.922, "c": 18.187}, "sites": [["Li", "4d", 0, 0.5, 0.25], ["Ca", "2a", 0, 0, 0], ["Ta", "4e", 0, 0, 0.387], ["O", "2b", 0, 0, 0.5], ["O", "4e", 0, 0, 0.2835], ["O", "8g", 0, 0.5, 0.1006]], "relaxed_in": "r²SCAN", "before_relaxation": {"source": "a calculated one from the Materials Project", "space_group": "I4/mmm", "cell": {"a": 3.955, "c": 18.619}, "sites": [["Li", "4d", 0, 0.5, 0.25], ["Ca", "2a", 0, 0, 0], ["Ta", "4e", 0, 0, 0.3885], ["O", "2b", 0, 0, 0.5], ["O", "4e", 0, 0, 0.2862], ["O", "8g", 0, 0.5, 0.0996]]}}, "values": {"formation_energy_eV_per_atom": -3.016, "energy_above_hull_meV_per_atom": 31, "cohesive_energy_eV_per_atom": 6.44, "band_gap_eV": 2.67, "gap_is_direct": false, "least_direct_gap_eV": 3.17, "density_g_per_cm3": 6.27, "volume_Å3_per_atom": 11.66, "magnetic_order": "none", "formation_energy_with_spin_orbit_eV_per_atom": -3.014, "band_gap_with_spin_orbit_eV": 2.66, "least_direct_gap_with_spin_orbit_eV": 3.11, "dimensions_of_bonding": 3, "is_polar": false, "nearest_neighbours_Å": {"Ta–O": 1.88, "Li–O": 2.05, "Ca–O": 2.68}, "neighbours": {"Li": "6 O (4 at 2.05 and 2 at 2.72 Å)", "Ca": "12 O (8 at 2.68 and 4 at 2.77 Å) [CaO₁₂ cuboctahedron]", "Ta": "6 O (1 at 1.88, 4 at 1.97 and 1 at 2.05 Å) [TaO₆ octahedron, angles 83 to 97°]", "O1": "2 Ta at 2.05 Å (180° apart) and 4 Ca at 2.77 Å", "O2": "1 Ta at 1.88 Å and 4 Li at 2.05 Å", "O3": "2 Ta at 1.97 Å (167° apart), 2 Ca at 2.68 Å and 1 Li at 2.72 Å"}, "shortest_distances_of_other_pairs_Å": {"Li–Li": 2.77, "Li–Ta": 3.17, "Ca–Ta": 3.45, "Ca–Ca": 3.92, "Ta–Ta": 3.92}, "lowest_mixture_of_other_formulas": [{"formula": "Li3TaO4", "space_group": "C2/c", "share_of_atoms": 0.444, "formation_energy_eV_per_atom": -2.71, "structure_is_from": "the Materials Project"}, {"formula": "Ca2Ta2O7", "space_group": "P2_1", "share_of_atoms": 0.306, "formation_energy_eV_per_atom": -3.328, "structure_is_by_analogy": true}, {"formula": "CaTa2O6", "space_group": "Pnma", "share_of_atoms": 0.25, "formation_energy_eV_per_atom": -3.29, "structure_is_from": "the Materials Project"}], "energy_above_that_mixture_meV_per_atom": 28}, "notes_on_the_results": {"notes": ["Through its 6 O, Li shares edges with 4 Li and 4 Ta, and corners with 4 Li (Li–O–Li 146°) and 4 Ca. Through its 12 O, Ca shares faces with 4 Ca and 8 Ta, and corners with 8 Li and 4 Ca. Through its 6 O, Ta shares faces with 4 Ca, edges with 4 Li, and corners with 5 Ta (Ta–O–Ta 167 to 180°).", "The crystal lies 31 meV per atom above another structure of this formula, one from the Materials Project in space group Pnma. That structure has a formation energy of −3.046 eV per atom and 11.4 Å³ per atom, and is listed with 48 atoms in its primitive cell. On its own mesh of k-points, that structure's gap is 3.5 eV in r²SCAN. The Materials Project or the COD lists a sample in that space group.", "The relaxed crystal is itself among the listed phases, one from the Materials Project, and the Materials Project or the COD lists a sample in its space group.", "No moments survive from a start with parallel spins.", "The band gap is indirect, from the zone-boundary point k = (0.5, 0.5, 0) to Γ. The least direct gap lies at Γ. Here k is in the reciprocal axes of the conventional cell."]}, "run_times": {"relaxation_and_ground_state": ["r²SCAN single point, 3 runs (12 atoms): from 6 s (75 k-points) to 9 s (256 k-points) on 4 vCPUs (AMD EPYC), summing to 23 s.", "r²SCAN relaxation (12 atoms, 64 k-points, 6 steps): 11 s on 4 vCPUs (AMD EPYC).", "r²SCAN single point with band energies, 2 runs (12 atoms, 64 k-points): 7 s (bands at 7 k-points) and 15 s (bands at 60 k-points) on 4 vCPUs (AMD EPYC).", "r²SCAN+SOC single point with band energies (12 atoms, 75 k-points, bands at 9 k-points): 12 s on 4 vCPUs (AMD EPYC).", "Together these used 4.5 vCPU-minutes."]}}